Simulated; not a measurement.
{"formula": "CaPu2Se4", "space_group": "I-42d", "property": "orbital make-up of the electronic states", "method": {"name": "r²SCAN, with Löwdin's projections of the states", "program": "our DFT code", "known_error": "In our tests on 61 crystals, our DFT code and VASP agreed within 0.05 eV on a centre and 1 point on a share nine times in ten, but another choice of orbitals often changes a share by 10 to 60% of itself, and typically moves a centre by 0.1 eV, or by 0.3 for an early metal's d and 0.7 for a metal's p."}, "notes": ["Our DFT code projects the states on free atoms' orbitals, made orthogonal by Löwdin's method, and our own script averages over energy, so counts and shares are approximate.", "A shell's centre is the mean energy of the middle 80% of its filled states, over all its element's atoms, and its marks are the means around their 10% and 90% points. Its count includes its share of the bonds, so a formally empty shell has one too.", "Energies are from the valence-band top, and states are counted down to −12 eV, or −17 for Pu 6d and Se 4p. A shell may have gaps between its marks, so its centre is a mean and needn't be a level. Weight in a distant band can pull a mark far out, and the centre too.", "In reality the 5f states of Pu are much changed by spin–orbit coupling and by correlation, which are left out, so their figures are only a rough guide.", "The shares of the highest filled and the lowest empty state are means over any states that are degenerate with them. Those within 0.3 eV can differ, since a flatter band nearby can outweigh that state.", "The rest of the states lies in shells that aren't named, such as most elements' outer s, or in no orbital, as between the atoms. Most metals' empty p shells aren't projected on, so their neighbours' counts and shares take in part of that weight.", "The empty d shell of Ca is projected on for the shares, and not for the counts.", "The d shells of Ca and Pu are wide enough to take in part of the neighbours' states, so their weight in the filled states can be too high.", "These states are calculated without spin–orbit coupling, which would split Se 4p, and could mix or swap the make-up of the band edges.", "The remaining notes are on the crystal's structure and ground state.", "A partly filled 5f shell has several states in r²SCAN, and a calculation can end in one that is up to 0.1 eV per atom above the lowest, with another gap and another ranking of the magnetic orders.", "r²SCAN puts the filled 5f levels of plutonium too high and the empty ones too low, so the real gap may be much wider than r²SCAN's.", "The ground state's two gaps alone don't show whether spin–orbit coupling has inverted the bands.", "With spin–orbit coupling a gap in r²SCAN is usually too narrow, unless the bands are inverted, so it needn't be nearer the real one than the gap without.", "r²SCAN can choose the wrong magnetic order, or give one to a crystal that really has none."], "caution": "The crystal's structure or ground state is in some doubt; see the notes after the results.", "values": {"filled_shells": {"Pu 6d": {"electrons_per_atom": 2.1, "centre_eV": null, "lower_mark_eV": null, "upper_mark_eV": -1.4}, "Pu 5f": {"electrons_per_atom": 5.4, "centre_eV": -0.71, "lower_mark_eV": -1.8, "upper_mark_eV": -0.1}, "Se 4p": {"electrons_per_atom": 4.6, "centre_eV": -2.64, "lower_mark_eV": -4.2, "upper_mark_eV": -1.2}}, "shares_within_0.3_eV_of_the_valence_band_top_percent": {"Pu 5f": 89, "Se 4p": 8, "Pu 6d": 2, "the rest": 1}, "shares_within_0.3_eV_of_the_conduction_band_bottom_percent": {"Pu 5f": 87, "Pu 6d": 5, "Se 4p": 5, "Ca 3d": 1, "the rest": 2}, "shares_of_the_highest_filled_state_percent": {"Pu 5f": 67, "Se 4p": 27, "Pu 6d": 4, "the rest": 1}, "shares_of_the_lowest_empty_state_percent": {"Pu 5f": 86, "Pu 6d": 8, "Se 4p": 3, "Ca 3d": 1, "the rest": 1}, "other_spins_edge_below_the_valence_band_top_eV": 0.64, "other_spins_edge_above_the_conduction_band_bottom_eV": 1.36, "top_and_bottom_have_opposite_spins": false}, "structure": {"cell": {"a": 8.829, "c": 8.919}, "sites": [["Ca", "4a", 0, 0, 0], ["Pu", "8d", 0.3748, 0.25, 0.125], ["Se", "16e", 0.0746, 0.1773, 0.3055]], "relaxed_in": "r²SCAN", "starting_structure": "a calculated one from the Alexandria database"}, "ground_state": {"method": "r²SCAN", "program": "our DFT code", "energy_above_hull_meV_per_atom": 13, "magnetic_order": "ferromagnetic"}, "notes_on_the_results": {"notes": ["Part of Pu 6d lies far down, among the s bands, which pull its lower mark down to −12.7 eV, and can pull its centre too, which comes out at −4.54 eV, so neither is given as a value.", "The remaining notes are on the crystal's structure and ground state.", "The ground state's moments on plutonium are the spins alone, without the orbital moments that spin–orbit coupling brings. The real moments on plutonium, and their order, may be quite different, or they may vanish."]}, "run_times": {"this_property": ["Our DFT code, r²SCAN single point with density of states, 2 runs (14 atoms, 5×5×5 k-mesh, 9×9×9 k-mesh for the density of states, spin-polarised): 2.8 to 3.2 min each on 16 vCPUs (Intel Xeon).", "Of these, the runs added for the analysis of the shells (methods run: r²SCAN) used 52 vCPU-minutes.", "Of these, the runs added for the analysis of the band edges (methods run: r²SCAN) used 45 vCPU-minutes.", "A calculation may also rest on runs that weren't added for it."]}}